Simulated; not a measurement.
{"formula": "YV2Co2", "space_group": "I4/mmm", "property": "plasma frequency and Fermi velocity", "method": {"name": "r²SCAN", "program": "The DFT code and BoltzTraP2 26.3.1", "known_error": "In our tests on 28 metals, its plasma frequencies missed the measured ones by 13% in the median and were mostly too high, most of all in the magnets Fe and FeSn, at 1.7 and 2.6 times the measured."}, "notes": ["BoltzTraP2 interpolated the bands from 264 irreducible k-points. The sums over the Fermi surface are at 300 K, without spin–orbit coupling. The plasma frequency is Drude's, unscreened. All electrons are taken to have one mean free path λ, which isn't calculated. Correlations that make electrons heavier are left out.", "The remaining notes are on the crystal's structure and ground state.", "r²SCAN puts the magnetic metals Cr, Fe and Co too low in energy beside many of their compounds, so one that has been made can seem unstable, most of all where that element is among its competing phases."], "values": {"plasma_frequency_eV": 4.36, "rms_fermi_velocity_1e5_m_per_s": 3.91, "resistivity_times_mean_free_path_1e-16_ohm_m2": 10.5, "lowest_plasma_frequency_eV": 4.01, "highest_plasma_frequency_eV": 4.52, "resistivity_times_mean_free_path_along_best_axis_1e-16_ohm_m2": 9.56, "resistivity_times_mean_free_path_along_worst_axis_1e-16_ohm_m2": 12.9}, "structure": {"cell": {"a": 4.02, "c": 9.542}, "sites": [["Y", "2a", 0, 0, 0], ["V", "4d", 0, 0.5, 0.25], ["Co", "4e", 0, 0, 0.3723]], "relaxed_in": "r²SCAN", "starting_structure": "a calculated one from the Alexandria database"}, "ground_state": {"method": "r²SCAN", "program": "dft", "energy_above_hull_meV_per_atom": 95, "magnetic_order": "none"}, "notes_on_the_results": {"notes": ["The plasma frequency is 4.52 eV in the ab plane and 4.01 along c, with a root mean square of 4.36. On their own k-mesh, these sums have 0.73 states per eV and atom at the Fermi level.", "The resistivity times λ is 9.56 × 10⁻¹⁶ Ω m² in the ab plane and 12.9 along c, with a harmonic mean of 10.5."]}, "run_times": {"this_property": ["r²SCAN single point with band energies, 3 runs (5 atoms, 576 k-points): from 6 s (bands at 100 k-points) to 13 s (bands at 320 k-points) on 4 vCPUs (AMD EPYC), summing to 27 s.", "BoltzTraP2, band interpolation and Boltzmann transport, 2 runs (5 atoms, 4 bands): 4 s (100 irreducible k-points) and 5 s (264 irreducible k-points) on 4 vCPUs (AMD EPYC).", "Together these used 2.4 vCPU-minutes."]}}